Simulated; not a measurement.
{"formula": "Sr3Ni2Sb4", "space_group": "C2/m", "property": "orbital make-up of the electronic states", "method": {"name": "r²SCAN+rVV10, with Löwdin's projections of the states", "program": "our DFT code", "known_error": "In our tests on 61 crystals, our DFT code and VASP agreed within 0.05 eV on a centre and 1 point on a share nine times in ten, but another choice of orbitals often changes a share by 10 to 60% of itself, and typically moves a centre by 0.1 eV, or by 0.3 for an early metal's d and 0.7 for a metal's p."}, "notes": ["Our DFT code projects the states on free atoms' orbitals, made orthogonal by Löwdin's method, and our own script averages over energy, so counts and shares are approximate.", "A shell's centre is the mean energy of the middle 80% of its filled states, over all its element's atoms, and its marks are the means around their 10% and 90% points. Its count includes its share of the bonds, so a formally empty shell has one too.", "Energies are from the Fermi level, and states are counted down to −12 eV, or −17 for Sb 5s and Sb 5p. A shell may have gaps between its marks, so its centre is a mean and needn't be a level. Weight in a distant band can pull a mark far out, and the centre too.", "Densities of states are of both spins, and are converged to about 5%, except beside narrow peaks and in dips. Those at the Fermi level are averaged over about 0.1 eV, so beside a steep edge they take in its tail.", "The rest of the states lies in shells that aren't named, such as most elements' outer s, or in no orbital, as between the atoms. Most metals' empty p shells aren't projected on, so their neighbours' counts and shares take in part of that weight.", "The empty d shell of Sr is projected on for the shares, and not for the counts.", "The d shell of Sr is wide enough to take in part of the neighbours' states, so its weight at the Fermi level can be too high.", "These states are calculated without spin–orbit coupling, which would split Sb 5p."], "values": {"filled_shells": {"Ni 3d": {"electrons_per_atom": 9.1, "centre_eV": -1.55, "lower_mark_eV": -3.0, "upper_mark_eV": -0.8}, "Sb 5s": {"electrons_per_atom": 1.7, "centre_eV": -9.77, "lower_mark_eV": -11.3, "upper_mark_eV": -6.0}, "Sb 5p": {"electrons_per_atom": 4.1, "centre_eV": -3.06, "lower_mark_eV": -5.3, "upper_mark_eV": -0.9}}, "states_at_the_fermi_level_per_eV_per_atom": 0.28, "mean_states_per_eV_per_atom_in_ranges_from_the_fermi_level": {"−1.5 to 0 eV": 1.14, "−0.3 to 0 eV": 0.35, "0 to 0.3 eV": 0.3, "0 to 1.5 eV": 0.39}, "shares_at_the_fermi_level_percent": {"Sb 5p": 41, "Ni 3d": 31, "Sr 4d": 19, "Sb 5s": 2, "the rest": 6}, "states_at_the_fermi_level_per_eV_per_atom_of_its_element": {"Sr 4d": 0.16, "Ni 3d": 0.39, "Sb 5s": 0.016, "Sb 5p": 0.26}}, "structure": {"cell": {"a": 12.176, "b": 4.536, "c": 8.961, "beta": 97.9}, "sites": [["Sr", "2a", 0, 0, 0], ["Sr", "4i", 0.348, 0, 0.3447], ["Ni", "4i", 0.4024, 0, 0.7197], ["Sb", "4i", 0.073, 0, 0.3752], ["Sb", "4i", 0.2801, 0, 0.9096]], "relaxed_in": "r²SCAN+rVV10", "starting_structure": "a calculated one from the Alexandria database"}, "ground_state": {"method": "r²SCAN+rVV10", "program": "our DFT code", "energy_above_hull_meV_per_atom": 90, "magnetic_order": "none"}, "notes_on_the_results": {"notes": ["Within 1.5 eV of the Fermi level the density of states, per eV and atom and averaged over about 0.1 eV, is highest (2.78) at −1.35 eV. It stays above half of that from −1.53 to −1.07 eV, which reaches beyond those 1.5 eV. Within 1.5 eV of the Fermi level it is lowest (0.25) at +0.65 eV."]}, "run_times": {"this_property": ["Our DFT code, r²SCAN+rVV10 single point with density of states, 2 runs (9 atoms, 324 k-points, 2,048-point k-mesh for the density of states): 46 to 89 s each on 16 vCPUs.", "Of these, the runs added for the analysis of the shells (methods run: r²SCAN+rVV10) used 24 vCPU-minutes.", "Of these, the runs added for the analysis of the Fermi level (methods run: r²SCAN+rVV10) used 12 vCPU-minutes.", "A calculation may also rest on runs that weren't added for it."]}}